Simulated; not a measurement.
{"formula": "Y8As3PS4", "space_group": "R-3m", "property": "electric field gradients and quadrupole couplings", "method": {"name": "r²SCAN", "program": "dft", "known_error": "In our tests on 74 crystals, 83 quadrupole couplings of various elements lay typically 10% from the measured ones, and within 25% four times in five, though small ones can be far off."}, "notes": ["The gradients are for atoms at rest. Vzz is the tensor's principal value of largest size. A coupling is the size of eQVzz/h, for the isotope's tabulated quadrupole moment Q (Stone, IAEA, INDC(NDS)-0833, 2021). A site's number counts its element's sites in the structure's order.", "At Y1, Y2, P, S1 and S2, a coarser mesh of k-points may change the gradient by up to a quarter, or by 0.04 × 10²¹ V/m² where it is small."], "values": {"sites": {"Y1": {"Vzz_1e21_V_per_m2": 0.46, "asymmetry": 0.0}, "Y2": {"Vzz_1e21_V_per_m2": 0.56, "asymmetry": 0.19}, "As": {"Vzz_1e21_V_per_m2": 1.51, "asymmetry": 0.27, "Vzz_axis": "at 50° to its shortest bond (to Y)", "isotope": "75As", "quadrupole_coupling_size_MHz": 11.4, "highest_NQR_line_MHz": 5.75}, "P": {"Vzz_1e21_V_per_m2": 0.72, "asymmetry": 0.0}, "S1": {"Vzz_1e21_V_per_m2": -1.31, "asymmetry": 0.0, "isotope": "33S", "quadrupole_coupling_size_MHz": 2.2, "highest_NQR_line_MHz": 1.1}, "S2": {"Vzz_1e21_V_per_m2": -1.07, "asymmetry": 0.29, "isotope": "33S", "quadrupole_coupling_size_MHz": 1.8, "highest_NQR_line_MHz": 0.911}}}, "structure": {"cell": {"a": 8.028, "c": 19.552}, "sites": [["Y", "6c", 0, 0, 0.2503], ["Y", "18h", 0.1639, 0.8361, 0.5824], ["As", "9d", 0.5, 0, 0.5], ["P", "3b", 0, 0, 0.5], ["S", "3a", 0, 0, 0], ["S", "9e", 0.5, 0, 0]], "relaxed_in": "r²SCAN", "starting_structure": "a calculated one from the Alexandria database"}, "ground_state": {"method": "r²SCAN", "program": "dft", "energy_above_hull_meV_per_atom": 7, "magnetic_order": "none"}, "notes_on_the_results": {"notes": ["By Löwdin's projections, As's p orbital along the axis of Vzz holds 1.36 electrons, and the two across it 1.35 each on average. These counts move charge from anions to cations, so they compare only between sites with like neighbours, and to about 0.03 electron. In our tests an imbalance of under 0.2 electron followed the gradient poorly."]}, "run_times": {"this_property": ["r²SCAN single point with electric field gradients, 2 runs (16 atoms): 13 s (7×7×7 k-mesh) and 17 s (8×8×8 k-mesh) on 16 vCPUs (AMD EPYC).", "r²SCAN single point (16 atoms, 676 k-points): 13 s on 16 vCPUs (AMD EPYC).", "Together these used 11 vCPU-minutes."]}}